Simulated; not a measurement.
{"formula": "Y8P3SeS4", "space_group": "R-3m", "property": "electric field gradients and quadrupole couplings", "method": {"name": "r²SCAN", "program": "dft", "known_error": "In our tests on 74 crystals, 83 quadrupole couplings of various elements lay typically 10% from the measured ones, and within 25% four times in five, though small ones can be far off."}, "notes": ["The gradients are for atoms at rest. Vzz is the tensor's principal value of largest size. A coupling is the size of eQVzz/h, for the isotope's tabulated quadrupole moment Q (Stone, IAEA, INDC(NDS)-0833, 2021). A site's number counts its element's sites in the structure's order."], "caution": "Some of these results are doubtful; see the notes after them.", "structure": {"cell": {"a": 7.96, "c": 19.404}, "sites": [["Y", "6c", 0, 0, 0.2469], ["Y", "18h", 0.1606, 0.8394, 0.0841], ["P", "9d", 0.5, 0, 0.5], ["Se", "3b", 0, 0, 0.5], ["S", "3a", 0, 0, 0], ["S", "9e", 0.5, 0, 0]], "relaxed_in": "r²SCAN", "starting_structure": "a calculated one from the Alexandria database"}, "values": {"sites": {"Y1": {"Vzz_1e21_V_per_m2": 0.47, "asymmetry": 0.0}, "Y2": {"Vzz_1e21_V_per_m2": 2.27, "asymmetry": 0.29}, "P": {"Vzz_1e21_V_per_m2": -0.44, "asymmetry": 0.94}, "Se": {"Vzz_1e21_V_per_m2": 1.73, "asymmetry": 0.0}, "S1": {"Vzz_1e21_V_per_m2": -0.8, "asymmetry": 0.0, "Vzz_axis": "along c", "isotope": "33S", "quadrupole_coupling_size_MHz": 1.35, "highest_NQR_line_MHz": 0.675}, "S2": {"Vzz_1e21_V_per_m2": -0.82, "asymmetry": 0.03, "Vzz_axis": "at 38° to its shortest bond (to Y)", "isotope": "33S", "quadrupole_coupling_size_MHz": 1.38, "highest_NQR_line_MHz": 0.69}}}, "ground_state": {"method": "r²SCAN", "program": "dft", "energy_above_hull_meV_per_atom": 8, "magnetic_order": "none"}, "notes_on_the_results": {"notes": ["At S2, a coarser mesh of k-points changes the gradient by 5%.", "By Löwdin's projections, S1's p orbital along the axis of Vzz holds 1.57 electrons, and the two across it 1.57 each on average; S2's p orbital along the axis of Vzz holds 1.60 electrons, and the two across it 1.60 each on average. These counts move charge from anions to cations, so they compare only between sites with like neighbours, and to about 0.03 electron. In our tests an imbalance of under 0.2 electron followed the gradient poorly.", "At Y1, Y2, P and Se, a coarser mesh of k-points may change the gradient by up to a quarter, or by 0.04 × 10²¹ V/m² where it is small.", "Where the asymmetry is near 1, Vzz's sign and axis say little."]}, "run_times": {"this_property": ["r²SCAN single point with electric field gradients, 2 runs (16 atoms): 11 s (7×7×7 k-mesh) and 13 s (8×8×8 k-mesh) on 16 vCPUs.", "r²SCAN single point (16 atoms, 676 k-points): 23 s on 16 vCPUs (AMD EPYC).", "Together these used 13 vCPU-minutes."]}}